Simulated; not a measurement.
{"formula": "W2C", "space_group": "P-31m", "property": "dilute substitutional solute", "of": {"solute": "Ir"}, "method": {"name": "r²SCAN supercell, relaxed in a fixed cell and corrected for its strain", "program": "dft", "known_error": "In pure non-magnetic metals, plain r²SCAN missed 22 measured heats of solution by 0.13 eV on average and up to 0.5, 32 changes of volume by 0.6 Å³ and up to 3.8, with transition metals' the worst, and 18 bindings with a vacancy by 0.07 eV and up to 0.2, and all three heats at saturation were 0.3 to 0.7 eV too high; no compound was checked."}, "notes": ["One atom of Ir took the place of one of W or C in a supercell of 72 atoms that repeats every 9.5 Å, and the atoms were relaxed in the fixed cell. Each of three unlike sites was calculated.", "An element's sites are numbered in the order in which the structure lists them.", "The values leave out spin–orbit coupling."], "caution": "Some of these results are doubtful; see the notes after them.", "values": {"replaces": "W", "heat_of_solution_from_its_element_eV": 1.1, "chemical_potential_of_the_replaced_atom_for_that_heat_from_its_element_eV": 0.0, "heat_of_solution_at_saturation_eV": 1.7, "change_of_volume_Å3_per_solute_atom": 0.1}, "structure": {"cell": {"a": 5.226, "c": 4.744}, "sites": [["W", "6k", 0.3321, 0, 0.2476], ["C", "1a", 0, 0, 0], ["C", "2d", "1/3", "2/3", 0.5]], "relaxed_in": "r²SCAN", "starting_structure": "a calculated one from the Open Quantum Materials Database"}, "ground_state": {"method": "r²SCAN", "program": "dft", "energy_above_hull_meV_per_atom": 127, "magnetic_order": "none"}, "notes_on_the_results": {"notes": ["Its heat of solution on W is 1.10 eV, counted from fcc Ir (space group Fm-3m). By these energies the host lies above a mixture of other phases, and so can't grow in equilibrium. The conditions that those would set stand in for its growth, with a chemical potential, counted from the element at 0 K, of 0.00 eV for W. The heat would be 3.85 eV on C1 and 4.83 eV on C2. At saturation the heat on W is 1.70 eV, with chemical potentials, counted from the elements at 0 K, of −0.60 eV for Ir and 0.00 eV for W, in equilibrium with elemental W and solid WIr from the Materials Project. The higher the heat at saturation, the less dissolves. The host lies 127 meV per atom above its competing phases of other formulas, and is taken as level with them for the chemical potentials, which is a convention: setting them by the host and some of those phases could move a heat by many times that much.", "With the Ir on W, relaxing moves the nearest atoms: 3 C by 0.03 Å inwards on average. The Ir ends 0.25 Å off the site, and as nearest neighbours has 3 C at 2.07 to 2.16 Å. By the cell's stress and the host's bulk modulus, each atom of Ir would hardly change the crystal's volume, by 0.1 Å³. The Ir has next to no moment.", "On C1 the Ir would change the volume by +14.1 Å³, ends 1.16 Å off the site, and has 3 W at 2.34 Å. On C2 it would change the volume by +17.4 Å³, ends 0.78 Å off the site, and has 6 W at 2.35 to 2.73 Å.", "No site between the atoms was calculated. Each cell was relaxed again after the Ir had been pushed 0.3 Å off its place, so that no symmetry could hold it. That lowered the cell's energy by 2.47 eV for the lone Ir on C1 and 1.06 eV for the lone Ir on C2, and the results above are for those forms. A lower form may still have been missed. Zero-point motion and the entropy of vibrations are left out.", "The remaining notes are on the crystal's structure and ground state.", "Another structure of this formula, one from the Materials Project in space group Pbcn, lies 16 meV per atom below the crystal."]}, "run_times": {"this_property": ["Choice of a supercell: 2 s on 16 vCPUs (AMD EPYC).", "r²SCAN single point (9 atoms, 1,536 k-points): 30 s on 4 vCPUs (AMD EPYC).", "r²SCAN single point (9 atoms, 1,536 k-points): 3 s on one H100 GPU.", "r²SCAN single point, 11 runs: from 7 s (9 atoms, 1,536 k-points) to 10 min (72 atoms, 192 k-points) on 16 vCPUs (AMD EPYC), summing to 38 min.", "r²SCAN relaxation in a fixed cell, 11 runs (72 atoms, 3×3×3 k-mesh): from 40 s (5 steps) to 4.4 min (11 steps) on 16 vCPUs, summing to 25 min.", "Together these used 17 vCPU-hours and 3 s of an H100.", "Its runs, timed or not, include those on the perfect crystal, but not any shared ones behind its elements' energies and its competing phases."]}}